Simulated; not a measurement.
{"formula": "BaSe", "space_group": "Fm-3m", "property": "the band gap in LAK, TASK, mTASK or HLE17, semilocal stand-ins for a hybrid", "method": {"name": "a meta-GGA made for gaps, starting from the crystal as relaxed in r²SCAN+rVV10", "program": "VASP 6.6.1", "settings": {"functional": "HLE17"}, "run_in": "HLE17", "in_general": "Each meta-GGA is self-consistent on the ground state's structure and magnetic order, without spin–orbit coupling. In our tests against measured gaps, mean errors for s–p semiconductors and wide-gap insulators were: TASK +0.1 and −0.5 eV, mTASK +0.4 and +0.5, LAK −0.2 and −2.4, HLE17 −0.3 and −1.7, and r²SCAN −0.6 and −2.5. All were low for oxides with empty d shells, and TASK averaged −0.7 in oxides and fluorides. VASP gives the levels, and our own scripts find the band edges. Any check in GPAW calls Libxc through a wrapper of our own for LAK and HLE17, and makes some of its PAW files afresh.", "caveats": ["HLE17's authors scaled its exchange and correlation empirically, partly to match semiconductors' measured band gaps, and this crystal may have been among those used."]}, "structure": {"cell": {"a": 6.608}, "sites": [["Ba", "4a", 0, 0, 0], ["Se", "4b", 0.5, 0.5, 0.5]], "relaxed_in": "r²SCAN+rVV10", "starting_structure": "a measured one from the Crystallography Open Database"}, "values": {"band_gap_in_HLE17_in_eV": 2.94, "excess_of_the_least_direct_gap_over_the_band_gap_in_HLE17_in_eV": 0.19}, "notes_on_the_results": {"notes": ["Band gap in HLE17, by VASP, on the structure that r²SCAN+rVV10 gave: 2.94 eV, indirect, from Γ to X. The least direct gap is 3.13 eV, at X.", "Band gap in r²SCAN+rVV10 itself, by our DFT code in the ground state: 2.31 eV, indirect, from Γ to X."]}, "run_times": {"this_calculation": ["VASP, HLE17 ground state and band-edge search (2 atoms, 5×5×5 k-mesh): 47 s on 16 vCPUs (AMD EPYC)."]}}